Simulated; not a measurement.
{"fragment": "SiH3SiH2SiH2", "formula": "Si3H7", "covered_by": "F*, 25 in the cell, or 16.3 a nm²", "face": "NbSi₂(10-12)", "about": "Part of a network of reactions for the thermal atomic layer deposition of NbSi2 on itself. The slab was cut from the crystal at rev-vdW-DF2's lattice (a = 4.810, c = 6.607 Å), and is 7.6 Å thick, with its lowest 52% of atoms held and Si outermost. In rev-vdW-DF2 it had the lowest surface energy, by only 1 to 3%, of 24 endings of 6 low-index faces that aren't polar, each in its smallest cell, at chemical potentials midway between those of the film's equilibria with its two neighbouring solids. In rev-vdW-DF2's tests of this slab with Cl, CO and an adatom, a finer k-mesh than the energies' moved an energy of adsorption by up to 0.006 eV (0.5%), a wider cell (where the site was the same) by 0.01 eV (1.0%), and more held layers by 0.03 eV (2.5%), where the percentages are of those energies' mean size.", "method": "Plane-wave PAW DFT in our DFT code. rev-vdW-DF2 made the structures and vibrations, from starts that learned potentials proposed, and r²SCAN+rVV10, optB88-vdW and RPBE are single points on those structures. optB88-vdW is close kin to rev-vdW-DF2, so their agreement shows little. RPBE has no dispersion, so it binds large fragments too weakly, to the slab and to each other. A star marks what is adsorbed. Energies are electronic, with no zero-point energy unless they say so. PET-MAD ran with D3 dispersion. The slab is Nb27Si60, with its lowest 45 atoms held, in a cell of 1.53 nm² by 27.5 Å, with a dipole correction. Its k-mesh is 2×2 shifted for structures and 3×3 shifted for energies, which are extrapolated from a Gaussian smearing of 0.2 eV. Each energy had a search for lower electronic states. rev-vdW-DF2's also tested for a magnet, and the other methods have spin only where it found one. In a bond or a structure the slab's atoms are marked (s) and the layer's (l), and z is from the slab's highest atom under the layer alone. Atoms count as bonded within 1.22 times the sum of their covalent radii plus 0.1 Å, and hollows of different stacking aren't told apart. Wavenumbers are with the slab held still, so by the reduced mass the stretch of a bond to one of its atoms is too low, by up to about half where that atom is much the lighter. The layer is held still too, so the stretch of a heavy atom's bond to one of its light atoms can be several times too low. The layer's copies are spectators, and whatever the equation names is added to them. Every structure has that same count, which stay whole on the slab but are arranged anew, and its energy is taken against the layer alone, as its own search arranged it, which needn't be the lowest way. What is added can squeeze the spectators into the rest of a small cell, which can cost more than on a wide face at this coverage. Only a metal atom that is added, bare or in a complex, may bond to spectators, and not if one of its ligands is their like. Any other bond to one counts as another species, and so as another step. Whether such a layer would form, or last at a process's temperature, isn't tested here.", "the_layer_alone_in_rev-vdW-DF2": {"copies_by_their_bonds": {"F to 1 Si": 13, "F to 1 Nb and 1 Si": 10, "F to 2 Nb and 1 Si": 2}, "copies_under_a_slab_atom": 3, "it_rebuilds_the_face": "It moves atoms of the slab by up to about 1.6 Å."}, "known_errors": ["Against 9 binding energies of H, O and small molecules on Ru, Rh and Ir, derived from measurements, the mean absolute error was 0.33 eV (29% of the mean size) in rev-vdW-DF2, 0.49 (43%) in r²SCAN+rVV10, 0.33 (29%) in optB88-vdW and 0.29 (25%) in RPBE. In rev-vdW-DF2, all of them were too strong. RPBE's error is mostly that of NH₃ and two alkanes, which it binds too weakly or not at all. In rev-vdW-DF2, 7 differences between them of over 0.2 eV (0.61 on average) were 25% off, and 100% had the right sign. So rev-vdW-DF2 missed our pass mark (0.2 eV and 25%, with differences under 50% off and 85% right in sign). Trends between faces are barely tested. No measured case had a halogen, a precursor or a large ligand, or was on Mo or a compound.", "That check is of clean faces. Among spectators only two values were checked, water's binding among O on Ru and CO's barrier to burning among O on Rh (with 0.44 of a layer, against the measured 0.5), and the mean absolute error was 0.18 eV (20% of the mean size) in rev-vdW-DF2, 0.33 (37%) in r²SCAN+rVV10, 0.18 (21%) in optB88-vdW and 0.27 (30%) in RPBE. These are too few for a pass.", "A lower arrangement may exist. A fragment that is no step's reactant has seldom had such a start.", "Of 161 random states and tops on covered faces, a search twice as long from another seed found one lower by over 0.1 eV for 29 (18%), by 1.12 eV at most, and only a higher one for 25. It found one for 1 of the 2 that had none.", "In 14 random cases with no spin in the narrower cells, VASP's r²SCAN+rVV10 gave the saddles' heights over their two ends within 0.008 eV of this program's on average (1.0% of their mean size), and 0.04 eV at worst."], "search": "The learned potential PET-MAD relaxed 118 starts, and then 64 changes to the lowest. Some were set aside, as one of the slab's atoms left its site (42 starts); it broke up (17 starts); a spectator rose out of contact with the slab (14 starts); it bonded to a spectator (9 starts). Another learned potential relaxed the lowest again. DFT relaxed 3 of the proposed structures.", "reaction": "3 SiH4(g) → SiH3SiH2SiH2* + 2.5 H2(g)", "its_energy_eV": {"covered": {"rev-vdW-DF2": -0.26, "r²SCAN+rVV10": -0.46, "optB88-vdW": -0.29, "RPBE": 0.03, "range": "0.49 eV, 188% of their mean size (0.20 eV without RPBE)", "signs": "too near zero to tell"}, "clean": {"rev-vdW-DF2": -1.7, "r²SCAN+rVV10": -1.75, "optB88-vdW": -1.41, "RPBE": -0.43}}, "rise_from_the_clean_face_eV": {"rev-vdW-DF2": 1.44, "r²SCAN+rVV10": 1.29, "optB88-vdW": 1.11, "RPBE": 0.46, "range": "0.98 eV, 91% of their mean size (0.33 eV without RPBE)", "signs": "agree"}, "in_rev-vdW-DF2": {"bonded": "Si to 1 Si", "bonded_on_the_clean_face": "Si to 1 Nb and 1 Si; H to 1 Nb (×3); Si to 2 Nb and 1 Si", "bonds_to_the_slab_Å": {"Si1–Si(s)": [2.41]}, "own_bonds_Å": {"Si1–H2": 1.5, "Si1–H3": 1.5, "Si1–Si4": 2.35, "Si4–H5": 1.49, "Si4–H6": 1.5, "Si4–Si7": 2.35, "Si7–H8": 1.49, "Si7–H9": 1.49, "Si7–H10": 1.49}, "bader_charge_e": 0.27, "bader_charges_e": {"Si1": 1.3, "Si4": 1.34, "Si7": 1.99}, "work_function_eV": {"the_layer_alone": 6.32, "with_it": 5.82}, "wavenumbers_cm-1": "26 37 72 86 92 110 135 240 349 374 398 438 483 509 627 639 697 725 846 880 899 913 916 2133 2143 2150 2155 2163 2170 2215", "to_the_nearest_spectators_Å": ["H5–F(l) 2.44", "H2–F(l) 2.73", "Si1–F(l) 3.07"], "structure_Å": "Si1 0.00 0.00 1.26; H2 0.86 1.09 1.81; H3 0.50 -1.32 1.76; Si4 -2.19 0.22 2.09; H5 -3.11 0.90 1.14; H6 -2.71 -1.16 2.37; Si7 -1.98 1.50 4.05; H8 -1.48 2.85 3.68; H9 -1.01 0.85 4.97; H10 -3.30 1.62 4.74; Si(s) 0.53 -0.19 -1.09; F(l) -5.33 1.90 1.02; F(l) 2.47 3.17 1.07; F(l) 2.93 -0.90 1.47"}, "doubts": ["Some of these results are doubtful; see the notes after them."], "notes_on_the_results": {"doubts": ["SiH3SiH2SiH2*, with the layer, moves an atom of the slab by about 2.0 Å, so it doesn't simply lie on the face as that was cut.", "In rev-vdW-DF2 2 of 6 starts of SiH3SiH2SiH2* on the clean face didn't stay as they were. The lowest of those became SiH2SiH2* + SiH3*, 0.62 eV below the given state, which may be short-lived."]}, "run_times": ["a search for a fragment's layers with the learned potential PET-MAD (123 atoms): 4,929 s on 16 vCPUs (AMD EPYC).", "anneals by molecular dynamics, and relaxations with a learned potential, and not DFT (112 atoms): 161 s on one shared H100.", "relaxations with a learned potential, and not DFT, 2 runs (112 to 122 atoms): 2 s each on one shared H100.", "rev-vdW-DF2 relaxation of a slab in our DFT code, 8 runs (112 to 122 atoms): 68 to 299 s each on 16 vCPUs (AMD EPYC, Intel Xeon).", "rev-vdW-DF2 single point on a slab in our DFT code, with a search for lower electronic states, 4 runs (112 to 122 atoms): 45 to 380 s each on 16 vCPUs (AMD EPYC, Intel Xeon).", "a search for a fragment's poses with the learned potential PET-MAD (97 atoms): 736 s on 16 vCPUs (AMD EPYC).", "a search for a fragment's poses among spectators with the learned potential PET-MAD (122 atoms): 2,351 s on 16 vCPUs (Intel Xeon).", "r²SCAN+rVV10 single point on a slab in our DFT code, with a search for lower electronic states, 2 runs (112 to 122 atoms): 152 to 319 s each on 16 vCPUs (AMD EPYC, Intel Xeon).", "optB88-vdW single point on a slab in our DFT code, with a search for lower electronic states, 2 runs (112 to 122 atoms): 50 to 56 s each on 16 vCPUs (AMD EPYC).", "RPBE single point on a slab in our DFT code, with a search for lower electronic states, 2 runs (112 to 122 atoms): 42 to 51 s each on 16 vCPUs (AMD EPYC).", "rev-vdW-DF2 force constants of an adsorbate by finite differences in our DFT code, 2 runs (122 atoms): 435 to 472 s each on 16 vCPUs (AMD EPYC)."]}